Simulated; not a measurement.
{"formula": "Ca2Rh3Pt", "space_group": "R-3m", "property": "relaxed structure and formation energy", "method": {"name": "r²SCAN", "program": "dft", "known_error": "On alloys and other crystals with few anions or none in our tests, it missed measured formation enthalpies by 0.05 eV per atom and volumes by 1.5% on average. Its competing phases and elements may have used any of our builds. Put on one zero, their energies agreed within 0.13 meV per atom in nine of ten, but about one magnetic run in fifty ended in another state."}, "notes": ["A learned potential took the relaxation's first steps, and DFT finished it. No distortion of lower symmetry was looked for, except any that an order of spins or orbitals brings, so the crystal may be unstable against one.", "The values with spin–orbit coupling rest on a further run, with no atom moved. All the others leave it out.", "The hull is built from a list of measured and predicted phases of these elements, in the same method. Most of those were relaxed by a learned potential and then loosely by DFT, which in a few left the potential's cell as it was.", "In our tests the cohesive energies of 22 transition metals missed by 0.4 eV per atom on average, and a compound carries its elements' errors in proportion.", "The states at the Fermi level are averaged over about 0.1 eV.", "The formation energy is relative to fcc Ca, fcc Rh and fcc Pt.", "Our list of phases has no other structure of this formula, so none was compared."], "values": {"formation_energy_eV_per_atom": -0.627, "energy_above_hull_meV_per_atom": 0, "cohesive_energy_eV_per_atom": 4.99, "band_gap_eV": 0.0, "states_at_fermi_level_per_eV_per_atom": 0.68, "unenhanced_sommerfeld_coefficient_mJ_per_K2_per_mol_of_atoms": 1.6, "density_g_per_cm3": 9.08, "volume_Å3_per_atom": 17.81, "magnetic_order": "none", "formation_energy_with_spin_orbit_eV_per_atom": -0.619, "band_gap_with_spin_orbit_eV": 0.0, "states_at_fermi_level_with_spin_orbit_per_eV_per_atom": 0.72, "dimensions_of_bonding": 3, "is_polar": false, "nearest_neighbours_Å": {"Rh–Rh": 2.65, "Rh–Pt": 2.67, "Ca–Pt": 3.11}, "neighbours": {"Ca": "3 Pt at 3.11 Å, 9 Rh (6 at 3.12 and 3 at 3.15 Å) and 4 Ca (3 at 3.26 and 1 at 3.27 Å)", "Rh": "4 Rh at 2.65 Å, 2 Pt at 2.67 Å and 6 Ca (4 at 3.12 and 2 at 3.15 Å) [icosahedron]", "Pt": "6 Rh at 2.67 Å and 6 Ca at 3.11 Å [icosahedron]"}, "lowest_mixture_of_other_formulas": [{"formula": "CaRhPt", "space_group": "Imma", "share_of_atoms": 0.5, "formation_energy_eV_per_atom": -0.786, "structure_is_from": "Alexandria"}, {"formula": "CaRh2", "space_group": "P6_3/mmc", "share_of_atoms": 0.5, "formation_energy_eV_per_atom": -0.448, "structure_is_by_analogy": true}], "energy_above_that_mixture_meV_per_atom": -10}, "structure": {"cell": {"a": 5.304, "c": 13.156}, "sites": [["Ca", "6c", 0, 0, 0.3758], ["Rh", "9d", 0.5, 0, 0.5], ["Pt", "3a", 0, 0, 0]], "relaxed_in": "r²SCAN", "before_relaxation": {"source": "a calculated one from the Alexandria database", "space_group": "R-3m", "cell": {"a": 5.363, "c": 13.222}, "sites": [["Ca", "6c", 0, 0, 0.3759], ["Rh", "9d", 0.5, 0, 0.5], ["Pt", "3a", 0, 0, 0]]}}, "notes_on_the_results": {"notes": ["The relaxed crystal is itself among the listed phases, one from Alexandria.", "Weak moments appear on a coarse mesh of k-points, but not on the finest."]}, "run_times": {"relaxation_and_ground_state": ["The learned potential PET-MAD, first guess at the structure, which DFT may not use (6 atoms): 7 s on 4 vCPUs (AMD EPYC).", "r²SCAN single point, 13 runs: from 6 s (6 atoms, 7×7×7 k-mesh, light settings) to 33 s (6 atoms, 1,024 k-points, spin-polarised) on 4 vCPUs, summing to 4.0 min.", "r²SCAN single point, 3 runs (12 atoms, spin-polarised, light settings): from 16 s to 18 s (both of those: 216 k-points) on 16 vCPUs (AMD EPYC), summing to 50 s.", "r²SCAN relaxation, 3 runs (6 atoms): from 8 s (1,024 k-points, 4 steps) to 10 s (7×7×7 k-mesh, spin-polarised, 5 steps) on 16 vCPUs (AMD EPYC), summing to 27 s.", "r²SCAN single point with band energies (6 atoms, 432 k-points, bands at 209 k-points): 23 s on 4 vCPUs (AMD EPYC).", "r²SCAN single point with density of states (6 atoms, 6×6×6 k-mesh, 12×12×12 k-mesh for the density of states): 15 s on 4 vCPUs (AMD EPYC).", "r²SCAN+SOC single point with density of states (6 atoms, 6×6×6 k-mesh, 12×12×12 k-mesh for the density of states): 18 s on 16 vCPUs (AMD EPYC).", "Together these used 44 vCPU-minutes."]}}